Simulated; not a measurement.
{"material": "amorphous Si₅₅B₄₅ oxide", "family": "silicate glasses and oxynitrides", "design": {"base": "B", "second": "Si", "second_percent": 55, "third": null, "third_percent": 0, "fourth": null, "fourth_percent": 0, "nitrogen": 0}, "nominal_atomic_percent": {"B": 16.22, "O": 63.96, "Si": 19.82}, "method": "The learned potential PET-MAD-S 1.6 cooled 6 melts of about 99 atoms (starting temperature 4300 to 4500 K) at 120 K/ps, with its pressure corrected to DFT's, to 45% of their starting temperature, and then to 300 K in a few ps. r²SCAN+rVV10 then relaxed each glass's atoms and volume at 0 K. Springs kept the hot anions from pairing. So fast a quench leaves more disorder than a real glass has, and the composition may really crystallise or unmix. VASP then calculated the cells in r²SCAN+rVV10 at one k-point, without spin. A cell counts as relaxed if no force is over 0.15 eV/Å. A learned potential proposes how the ions follow a strain or a field, and directions in which it slides are pinned. That can leave one cell's modulus a fifth too high. The moduli are Voigt's averages, an upper bound. Neighbours are counted within 1.32 times the cation's usual distance to its three nearest anions, and their means are over the cations. The mean bond length averages each kind of bond's median. The formation energy is from the elements' crystals and molecules, whose runs had their own cutoff and k-meshes, with no correction. The electrons' responses are plain r²SCAN's. The spectrum is of independent electrons on a finer mesh, with the empty bands raised by HSE06's shift. Tauc's line is fitted where α is 30,000 to 200,000 per cm, and no gap is given where it ends well below the cells' lowest transitions. The index is at 633 nm, from ε∞ in a finite field, with that spectrum's dispersion.", "check_against_measurements": {"summary": "Against measurements on dense films and bulk glasses of oxides and oxynitrides, this method's mean error, and its root-mean-square error in a change, were: density 1% low and 5% (45 cases); Young's modulus 18% low and 21% (29 cases); index 1% high and 3% (34 cases); dielectric constant κ 3% low and 37% (76 cases); Tauc gap 13% low and 23% (31 cases, and 1 with no value). Over amorphous materials of all sorts, they were 1% high and 2% for 50 bond lengths, and 1% high and 13% for 53 coordination numbers. No formation energy or thermal conductivity was compared.", "properties": {"density": {"bar": "met", "least_change_taken_as_resolved": "12%"}, "Young's modulus": {"bar": "missed, with an error in a change of 21% (23% among films), against a bar of 11% and 64% for predicting no change", "least_change_taken_as_resolved": "26%"}, "refractive index": {"bar": "missed, with an error in a change of 4.1% among films, against a bar of 3.5% and 19% for predicting no change", "least_change_taken_as_resolved": "7%"}, "dielectric constant κ": {"bar": "missed, with an error in a change of 37% (45% among films), against a bar of 15% and 90% for predicting no change", "least_change_taken_as_resolved": "57%"}, "Tauc gap": {"bar": "missed, with an error in a change of 23%, against a bar of 9% and 39% for predicting no change", "least_change_taken_as_resolved": "26%"}, "mean bond length": {"bar": "missed, with an error in a change of 2.7% among films, against a bar of 2% and 22% for predicting no change", "least_change_taken_as_resolved": "4%"}, "mean coordination number": {"bar": "missed, with an error in a change of 13% (15% among films), against a bar of 10% and 69% for predicting no change", "least_change_taken_as_resolved": "17%"}}}, "density_g_per_cm3": {"mean": 2.093, "standard_error": 0.039, "cells": 6}, "youngs_modulus_gpa": {"mean": 42.308, "standard_error": 2.658, "cells": 6}, "refractive_index": {"mean": 1.476, "standard_error": 0.01, "cells": 4}, "static_dielectric_constant": {"mean": 3.781, "standard_error": 0.118, "cells": 4}, "tauc_gap_ev": {"mean": 8.089, "standard_error": 0.099, "cells": 4}, "mean_coordination": {"mean": 3.547, "standard_error": 0.01, "cells": 6}, "mean_bond_length_angstrom": {"mean": 1.523, "standard_error": 0.001, "cells": 6}, "formation_energy_ev_per_atom": {"mean": -2.779, "standard_error": 0.006, "cells": 6}, "reuss_lower_bound_on_youngs_modulus_gpa": 30.848, "neighbours": {"B": {"O": {"number": 2.99, "median_distance_angstrom": 1.367}}, "O": {"B": {"number": 0.755, "median_distance_angstrom": 1.367}, "Si": {"number": 1.242, "median_distance_angstrom": 1.617}}, "Si": {"O": {"number": 4.0, "median_distance_angstrom": 1.617}}}, "spectrum": {"note": "Near and below the gap it includes the defect states that so fast a quench leaves.", "photon_energy_ev": [7.1, 7.6, 8.1, 8.6, 9.1, 9.6, 10.1, 10.6, 11.1], "epsilon_2": [0.001, 0.006, 0.024, 0.12, 0.427, 0.932, 1.434, 1.608, 1.685]}, "notes_on_the_results": {"remarks": ["HSE06's highest filled and lowest empty levels at Γ, which may be a defect's, lie 6.40, 7.42, 7.48, 7.35 eV apart in the cells. It puts the six levels on each side of the gap 1.14 eV further apart, on average, than r²SCAN does.", "Tauc's line is fitted to the cells' mean r²SCAN spectrum of independent electrons, raised by that much, where α is 30,000 to 200,000 cm⁻¹. α first reaches 10,000 cm⁻¹ at 8.30 eV and 100,000 cm⁻¹ at 9.10 eV.", "The cells' own indices are 1.488, 1.479, 1.490, 1.445, and those cells' mean density is 2.130 g/cm³."]}, "run_times": ["melt and quench on the learned potential PET-MAD-S 1.6, 6 runs (97 to 100 atoms): 2,860 to 4,270 s each on 4 vCPUs (AMD EPYC, Intel Xeon).", "r²SCAN+rVV10 relaxation in VASP, 6 runs (97 to 100 atoms): 281 to 829 s each on 16 vCPUs (AMD EPYC, Intel Xeon).", "r²SCAN response to a field in VASP, 4 runs (97 to 100 atoms): 679 to 1,193 s each on 16 vCPUs (AMD EPYC, Intel Xeon).", "r²SCAN response to a field in VASP (again, by damped steps, as the Born charges had missed their sum rule), 3 runs (100 atoms): 1,005 to 2,899 s each on 16 vCPUs (AMD EPYC, Intel Xeon).", "r²SCAN+rVV10 force constants in VASP, 4 runs (97 to 100 atoms): 400 to 661 s each on 16 vCPUs (AMD EPYC).", "r²SCAN+rVV10 elastic constants in VASP, 6 runs (97 to 100 atoms): 642 to 1,083 s each on 16 vCPUs (AMD EPYC, Intel Xeon).", "HSE06 levels in VASP, 4 runs (97 to 100 atoms): 73 to 115 s each on 16 vCPUs (AMD EPYC, Intel Xeon).", "r²SCAN optical spectrum in VASP, 4 runs (97 to 100 atoms): 381 to 436 s each on 16 vCPUs (AMD EPYC, Intel Xeon)."]}